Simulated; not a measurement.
{"formula": "LiCoGa5", "space_group": "P4/mmm", "property": "Bader charges", "method": {"name": "r²SCAN, with Bader's analysis of the density", "program": "our DFT code", "known_error": "In our tests on over 100 crystals, our DFT code's and VASP's mean charges of an element differed by 0.01 e in the median, and by about 0.3 e at most, in perchlorates, where our DFT code's match a calculation with all the electrons."}, "notes": ["Sites are numbered by element in the order of the structure's list, and are given only where an element's atoms differ by 0.05 e or more.", "A Bader charge is not an oxidation state: in a salt it's usually smaller, and in an alloy it also counts how the atoms share the space.", "Our own script averages the atoms' charges, and gives any maximum of the density on a bond between two like atoms of a non-metal or metalloid to those atoms.", "Electrons between the atoms, as in an electride, count as an atom's unless the density has a maximum there.", "The remaining notes are on the crystal's structure and ground state.", "r²SCAN puts the magnetic metals Cr, Fe and Co too low in energy beside many of their compounds, so one that has been made can seem unstable, most of all where that element is among its competing phases."], "values": {"mean_charges_e": {"Li": 0.87, "Co": -0.59, "Ga": -0.06}, "charges_of_unlike_sites_e": {"Ga1": -0.48, "Ga2": 0.05}, "mean_basin_volumes_Å3": {"Li": 3.4, "Co": 14.0, "Ga": 17.7}}, "structure": {"cell": {"a": 4.097, "c": 6.302}, "sites": [["Li", "1a", 0, 0, 0], ["Co", "1b", 0, 0, 0.5], ["Ga", "1c", 0.5, 0.5, 0], ["Ga", "4i", 0, 0.5, 0.2931]], "relaxed_in": "r²SCAN", "starting_structure": "a calculated one from the Alexandria database"}, "ground_state": {"method": "r²SCAN", "program": "our DFT code", "energy_above_hull_meV_per_atom": 36, "magnetic_order": "none"}, "run_times": {"this_property": ["Our DFT code, r²SCAN single point with Bader charges (7 atoms, 810 k-points): 30 s on 4 vCPUs (Intel Xeon)."]}}